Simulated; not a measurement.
{"formula": "Fe3(AsO4)2(O2)4", "space_group": "P1", "property": "band gap", "method": {"name": "HSE06, without phonons or spin–orbit coupling", "program": "dft", "known_error": "In our tests on 44 magnetic insulators of 3d metals, HSE06 missed the measured gap, mostly an edge of absorption, by 0.7 eV on average, and was usually too wide."}, "notes": ["The least direct gap is taken within one spin.", "Excitations within a partly filled d shell can absorb light far below this gap.", "Coordinates of k are in the reciprocal axes of the conventional cell.", "The remaining notes are on the crystal's structure and ground state.", "r²SCAN+U can choose the wrong magnetic order, or give one to a crystal that really has none."], "caution": "The crystal's structure or ground state is in some doubt; see the notes after the results.", "values": {"band_gap_eV": 3.27, "gap_type": "between opposite spins", "valence_top_at": "zone-boundary point k = (0.5, 0, 0)", "conduction_bottom_at": "zone-boundary point k = (0, 0, 0.5)", "least_direct_gap_eV": 3.38, "least_direct_gap_at": "zone-boundary point k = (0.5, 0, 0.5)", "sizes_of_the_largest_moments_within_atomic_spheres_μB": {"Fe": 3.92, "O": 0.56}}, "structure": {"cell": {"a": 4.722, "b": 7.942, "c": 8.072, "alpha": 81.39, "beta": 77.02, "gamma": 75.25}, "sites": [["Fe", "1a", 0, 0, 0], ["Fe", "1a", 0.2308, 0.6983, 0.7794], ["Fe", "1a", 0.6876, 0.3499, 0.3894], ["As", "1a", 0.5762, 0.0094, 0.7068], ["As", "1a", 0.6542, 0.689, 0.0718], ["O", "1a", 0.0082, 0.4204, 0.4772], ["O", "1a", 0.0719, 0.7968, 0.43], ["O", "1a", 0.1551, 0.325, 0.3554], ["O", "1a", 0.1662, 0.914, 0.3408], ["O", "1a", 0.3072, 0.1093, 0.8597], ["O", "1a", 0.3305, 0.7623, 0.9924], ["O", "1a", 0.4133, 0.5063, 0.6133], ["O", "1a", 0.5024, 0.8354, 0.6437], ["O", "1a", 0.5312, 0.4589, 0.7499], ["O", "1a", 0.5759, 0.549, 0.2426], ["O", "1a", 0.648, 0.1487, 0.5347], ["O", "1a", 0.6874, 0.2359, 0.0393], ["O", "1a", 0.731, 0.8618, 0.1357], ["O", "1a", 0.832, 0.1918, 0.1663], ["O", "1a", 0.9003, 0.9371, 0.7865], ["O", "1a", 0.9218, 0.5893, 0.9184]], "relaxed_in": "r²SCAN+U (U = 2.5 eV on Fe)", "starting_structure": "a calculated one from the Alexandria database"}, "ground_state": {"method": "r²SCAN+U", "program": "dft", "energy_above_hull_meV_per_atom": 139, "band_gap_eV": 1.81, "magnetic_order": "ferrimagnetic", "kind_of_order_is_decided_in_this_method": false}, "notes_on_the_results": {"notes": ["The valence top is in the majority spin, and the conduction bottom in the other.", "The remaining notes are on the crystal's structure and ground state.", "The crystal's relaxation began in space group P-1 with 21 atoms in the primitive cell, and didn't keep that symmetry.", "The crystal holds O₂ or O₃ units that are hardly reduced. They gain from oxygen's fitted energy without having reacted, so it looks more stable than it is.", "The magnetic order is undecided, since the order that was lowest in rougher runs has no final run on this structure.", "The pattern of the opposed spins is in doubt, since the order that was lowest in rougher runs seems to lack a change of structure by which the ground state gained."]}, "run_times": {"this_property": ["HSE06 single point with band energies (21 atoms, 32 k-points, bands at 9 k-points, spin-polarised): 1.7 min on 16 vCPUs (Intel Xeon)."]}}